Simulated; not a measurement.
{"formula": "Ba3Ir4Ge16", "space_group": "I4/mmm", "property": "relaxed structure and formation energy", "method": {"name": "r²SCAN", "program": "dft", "known_error": "On alloys and other crystals with few anions or none in our tests, it missed measured formation enthalpies by 0.05 eV per atom and volumes by 1.5% on average. Its competing phases and elements may have used one too. Put on one zero, their energies agreed within 0.13 meV per atom in nine of ten, but about one magnetic run in fifty ended in another state."}, "notes": ["A learned potential took the relaxation's first steps, and DFT finished it. No distortion of lower symmetry was looked for, except any that an order of spins or orbitals brings, so the crystal may be unstable against one.", "The values with spin–orbit coupling rest on a further run, with no atom moved. All the others leave it out.", "The hull is built from a list of measured and predicted phases of these elements, in the same method. Most of those were relaxed by a learned potential and then loosely by DFT, which in a few left the potential's cell as it was.", "In our tests the cohesive energies of 22 transition metals missed by 0.4 eV per atom on average, and a compound carries its elements' errors in proportion.", "The states at the Fermi level are averaged over about 0.1 eV.", "A label such as Ba1 counts that element's sites, in the structure's order.", "The formation energy is relative to bcc Ba, fcc Ir and diamond Ge.", "Our list of phases has no other structure of this formula, so none was compared."], "structure": {"cell": {"a": 6.557, "c": 22.374}, "sites": [["Ba", "2a", 0, 0, 0], ["Ba", "4d", 0, 0.5, 0.25], ["Ir", "8g", 0, 0.5, 0.0893], ["Ge", "4e", 0, 0, 0.1967], ["Ge", "4e", 0, 0, 0.3082], ["Ge", "8j", 0.2264, 0.5, 0], ["Ge", "16m", 0.2433, 0.2433, 0.1302]], "relaxed_in": "r²SCAN", "before_relaxation": {"source": "a calculated one from the Materials Project", "space_group": "I4/mmm", "cell": {"a": 6.597, "c": 22.705}, "sites": [["Ba", "2a", 0, 0, 0], ["Ba", "4d", 0, 0.5, 0.25], ["Ir", "8g", 0, 0.5, 0.0894], ["Ge", "4e", 0, 0, 0.1944], ["Ge", "4e", 0, 0, 0.3076], ["Ge", "8j", 0.2239, 0.5, 0], ["Ge", "16m", 0.2456, 0.2456, 0.1301]]}}, "values": {"formation_energy_eV_per_atom": -0.386, "energy_above_hull_meV_per_atom": 15, "cohesive_energy_eV_per_atom": 4.59, "band_gap_eV": 0.0, "states_at_fermi_level_per_eV_per_atom": 0.48, "unenhanced_sommerfeld_coefficient_mJ_per_K2_per_mol_of_atoms": 1.13, "density_g_per_cm3": 8.09, "volume_Å3_per_atom": 20.91, "magnetic_order": "none", "formation_energy_with_spin_orbit_eV_per_atom": -0.382, "band_gap_with_spin_orbit_eV": 0.0, "states_at_fermi_level_with_spin_orbit_per_eV_per_atom": 0.44, "dimensions_of_bonding": 3, "is_polar": false, "nearest_neighbours_Å": {"Ge–Ge": 2.49, "Ir–Ge": 2.49, "Ba–Ge": 3.49}, "neighbours": {"Ba1": "16 Ge (8 at 3.60 and 8 at 3.68 Å) and 8 Ir at 3.84 Å [2 more Ge at 4.40 Å]", "Ba2": "16 Ge (4 at 3.49, 4 at 3.53 and 8 at 3.54 Å) and 2 Ir at 3.59 Å", "Ir": "6 Ge at 2.49 Å and 3 Ba (1 at 3.59 and 2 at 3.84 Å)", "Ge1": "5 Ge (1 at 2.49 and 4 at 2.70 Å) and 4 Ba at 3.49 Å", "Ge2": "5 Ge (1 at 2.49 and 4 at 2.75 Å) and 4 Ba at 3.53 Å", "Ge3": "2 Ir at 2.49 Å, 3 Ge (2 at 2.54 and 1 at 2.97 Å) and 2 Ba at 3.60 Å [5 more Ge at 3.37 to 3.59 Å]", "Ge4": "2 Ir at 2.49 Å, 2 Ge at 2.70 and 2.75 Å and 3 Ba (2 at 3.54 and 1 at 3.68 Å) [6 more Ge at 3.19 to 3.37 Å]"}, "shortest_distances_of_other_pairs_Å": {"Ir–Ir": 4.0}, "lowest_mixture_of_other_formulas": [{"formula": "BaIrGe3", "space_group": "I4mm", "share_of_atoms": 0.652, "formation_energy_eV_per_atom": -0.562, "structure_is_from": "the Materials Project"}, {"formula": "Ge", "share_of_atoms": 0.25}, {"formula": "Ir4Ge5", "space_group": "P-4c2", "share_of_atoms": 0.098, "formation_energy_eV_per_atom": -0.355, "structure_is_from": "the Materials Project"}], "energy_above_that_mixture_meV_per_atom": 15}, "measured": ["The measured electron–phonon coupling is 0.71, by McMillan's formula from the critical temperature, on a polycrystal (Bhattacharyya et al., arXiv:2406.18093, 2024).", "The measured superconducting critical temperature is 5.7 K, by magnetisation, on a polycrystal (Bhattacharyya et al., arXiv:2406.18093, 2024).", "Measured: band gap 0 eV (a metal, no gap)."], "notes_on_the_results": {"notes": ["The relaxed crystal is itself among the listed phases, one from the Materials Project, and the Materials Project or the COD lists a sample in its space group.", "No moments survive from a start with parallel spins."]}, "run_times": {"relaxation_and_ground_state": ["r²SCAN single point, 2 runs (23 atoms): 17 s (64 k-points, light settings) and 23 s (25 k-points, spin-polarised) on 4 vCPUs (AMD EPYC).", "r²SCAN single point, 2 runs (23 atoms): 12 s (64 k-points, spin-polarised, light settings) and 19 s (243 k-points) on 16 vCPUs (AMD EPYC).", "r²SCAN relaxation (23 atoms, 100 k-points, 5 steps): 21 s on 16 vCPUs (AMD EPYC).", "r²SCAN single point with band energies (23 atoms, 100 k-points, bands at 58 k-points): 25 s on 16 vCPUs (AMD EPYC).", "r²SCAN single point with density of states (23 atoms, 75 k-points, 600-point k-mesh for the density of states): 22 s on 16 vCPUs (AMD EPYC).", "r²SCAN+SOC single point with density of states (23 atoms, 75 k-points, 600-point k-mesh for the density of states): 85 s on 16 vCPUs (AMD EPYC).", "Together these used 52 vCPU-minutes."]}}